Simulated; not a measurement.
{"formula": "Ca3In2", "space_group": "P4_2/mnm", "property": "relaxed structure and formation energy", "method": {"name": "r²SCAN", "program": "dft", "known_error": "On alloys and other crystals with few anions or none in our tests, it missed measured formation enthalpies by 0.05 eV per atom and volumes by 1.5% on average. Its competing phases and elements may have used any of our builds. Put on one zero, their energies agreed within 0.13 meV per atom in nine of ten, but about one magnetic run in fifty ended in another state."}, "notes": ["A learned potential took the relaxation's first steps, and DFT finished it. No distortion of lower symmetry was looked for, except any that an order of spins or orbitals brings, so the crystal may be unstable against one.", "The hull is built from a list of measured and predicted phases of these elements, in the same method. Most of those were relaxed by a learned potential and then loosely by DFT, which in a few left the potential's cell as it was.", "The states at the Fermi level are averaged over about 0.1 eV.", "A label such as Ca1 counts that element's sites, in the structure's order.", "The formation energy is relative to fcc Ca and tetragonal In.", "Our list of phases has no other structure of this formula, so none was compared."], "caution": "Some of these results are doubtful; see the notes after them.", "structure": {"cell": {"a": 8.839, "c": 7.995}, "sites": [["Ca", "4d", 0, 0.5, 0.25], ["Ca", "4f", 0.1513, 0.1513, 0], ["Ca", "4g", 0.3033, 0.6967, 0], ["In", "8j", 0.3758, 0.3758, 0.2025]], "relaxed_in": "r²SCAN", "before_relaxation": {"source": "a calculated one from the Alexandria database", "space_group": "P4_2/mnm", "cell": {"a": 8.862, "c": 8.036}, "sites": [["Ca", "4d", 0, 0.5, 0.25], ["Ca", "4f", 0.1507, 0.1507, 0], ["Ca", "4g", 0.306, 0.694, 0], ["In", "8j", 0.374, 0.374, 0.2065]]}}, "values": {"formation_energy_eV_per_atom": -0.499, "energy_above_hull_meV_per_atom": 16, "cohesive_energy_eV_per_atom": 2.71, "band_gap_eV": 0.0, "states_at_fermi_level_per_eV_per_atom": 0.58, "unenhanced_sommerfeld_coefficient_mJ_per_K2_per_mol_of_atoms": 1.37, "density_g_per_cm3": 3.72, "volume_Å3_per_atom": 31.23, "magnetic_order": "ferromagnetic", "kind_of_order_is_decided_in_this_method": false, "net_moment_μB_per_formula_unit": 0.43, "dimensions_of_bonding": 3, "is_polar": false, "nearest_neighbours_Å": {"In–In": 3.11, "Ca–In": 3.24}, "neighbours": {"Ca1": "4 In at 3.52 Å and 10 Ca (4 at 3.77, 4 at 3.91 and 2 at 4.00 Å)", "Ca2": "6 In (2 at 3.24 and 4 at 3.41 Å) and 5 Ca (1 at 3.78 and 4 at 3.91 Å)", "Ca3": "6 In (2 at 3.27 and 4 at 3.33 Å) and 4 Ca at 3.77 Å", "In": "2 In at 3.11 and 3.24 Å and 8 Ca at 3.24 to 3.52 Å"}, "lowest_mixture_of_other_formulas": [{"formula": "Ca2In", "space_group": "Pnma", "share_of_atoms": 0.6, "formation_energy_eV_per_atom": -0.468, "structure_is_from": "the Materials Project"}, {"formula": "CaIn", "space_group": "I4/mmm", "share_of_atoms": 0.4, "formation_energy_eV_per_atom": -0.586, "structure_is_from": "the Materials Project"}], "energy_above_that_mixture_meV_per_atom": 16}, "notes_on_the_results": {"notes": ["A rougher run with slight opposed spins ended close enough in energy to parallel spins that those may not be the lowest, so the kind of order isn't decided.", "The relaxed crystal is itself among the listed phases, one from Alexandria.", "DFT often gives a metal weak moments that the real one lacks, so this one's may not be real."]}, "run_times": {"relaxation_and_ground_state": ["The learned potential PET-MAD, first guess at the structure, which DFT may not use (20 atoms): 11 s on 4 vCPUs (AMD EPYC).", "r²SCAN single point, 3 runs (20 atoms): from 14 s (54 k-points, light settings) to 42 s (3×3×3 k-mesh, spin-polarised) on 4 vCPUs (AMD EPYC), summing to 88 s.", "r²SCAN single point, 11 runs: from 10 s (20 atoms, 150 k-points) to 38 s (20 atoms, 54 k-points, spin-polarised, light settings) on 16 vCPUs (AMD EPYC), summing to 4.0 min.", "r²SCAN relaxation, 2 runs (20 atoms, 72 k-points): 11 s (5 steps) and 36 s (spin-polarised, 4 steps) on 16 vCPUs (AMD EPYC).", "r²SCAN single point with band energies (20 atoms, 144 k-points, bands at 58 k-points, spin-polarised): 75 s on 16 vCPUs (AMD EPYC).", "Together these used 1.7 vCPU-hours."]}}